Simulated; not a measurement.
{"formula": "SrLa2Ag6", "space_group": "P6/mmm", "property": "relaxed structure and formation energy", "method": {"name": "r²SCAN", "program": "dft", "known_error": "On alloys and other crystals with few anions or none in our tests, it missed measured formation enthalpies by 0.05 eV per atom and volumes by 1.5% on average. Its competing phases and elements may have used any of our builds. Put on one zero, their energies agreed within 0.13 meV per atom in nine of ten, but about one magnetic run in fifty ended in another state."}, "notes": ["A learned potential took the relaxation's first steps, and DFT finished it. No distortion of lower symmetry was looked for, except any that an order of spins or orbitals brings, so the crystal may be unstable against one.", "The hull is built from a list of measured and predicted phases of these elements, in the same method. Most of those were relaxed by a learned potential and then loosely by DFT, which in a few left the potential's cell as it was.", "In our tests the cohesive energies of 22 transition metals missed by 0.4 eV per atom on average, and a compound carries its elements' errors in proportion.", "The states at the Fermi level are averaged over about 0.1 eV.", "The formation energy is relative to fcc Sr (ferromagnetic in r²SCAN, unlike the real metal; the moments lower that metal by about 8 meV per Sr atom), double hcp La and fcc Ag.", "Our list of phases has no other structure of this formula, so none was compared."], "structure": {"cell": {"a": 8.297, "c": 3.816}, "sites": [["Sr", "1a", 0, 0, 0], ["La", "2c", "1/3", "2/3", 0], ["Ag", "6k", 0.3342, 0, 0.5]], "relaxed_in": "r²SCAN", "before_relaxation": {"source": "a calculated one from the Alexandria database", "space_group": "P6/mmm", "cell": {"a": 8.422, "c": 3.748}, "sites": [["Sr", "1a", 0, 0, 0], ["La", "2c", "1/3", "2/3", 0], ["Ag", "6k", 0.3345, 0, 0.5]]}}, "values": {"formation_energy_eV_per_atom": -0.273, "energy_above_hull_meV_per_atom": 22, "cohesive_energy_eV_per_atom": 3.26, "band_gap_eV": 0.0, "states_at_fermi_level_per_eV_per_atom": 0.7, "unenhanced_sommerfeld_coefficient_mJ_per_K2_per_mol_of_atoms": 1.64, "density_g_per_cm3": 7.39, "volume_Å3_per_atom": 25.28, "magnetic_order": "none", "dimensions_of_bonding": 3, "is_polar": false, "nearest_neighbours_Å": {"Ag–Ag": 2.75, "La–Ag": 3.36, "Sr–Ag": 3.37}, "neighbours": {"Sr": "12 Ag at 3.37 Å and 2 Sr at 3.82 Å", "La": "12 Ag at 3.36 Å and 2 La at 3.82 Å", "Ag": "3 Ag (1 at 2.75 and 2 at 2.77 Å), 4 La at 3.36 Å and 2 Sr at 3.37 Å"}, "lowest_mixture_of_other_formulas": [{"formula": "LaAg2", "space_group": "Imma", "share_of_atoms": 0.667, "formation_energy_eV_per_atom": -0.3, "structure_is_from": "the Materials Project"}, {"formula": "SrAg2", "space_group": "Imma", "share_of_atoms": 0.333, "formation_energy_eV_per_atom": -0.287, "structure_is_from": "the Materials Project"}], "energy_above_that_mixture_meV_per_atom": 22}, "notes_on_the_results": {"notes": ["The relaxed crystal is itself among the listed phases, one from Alexandria.", "No lower state came from starting with parallel or opposed spins."]}, "run_times": {"relaxation_and_ground_state": ["The learned potential PET-MAD, first guess at the structure, which DFT may not use (9 atoms): 14 s on 4 vCPUs (AMD EPYC).", "r²SCAN single point, 9 runs (9 atoms): from 6 s (225 k-points, light settings) to 29 s (225 k-points, spin-polarised, light settings) on 4 vCPUs (AMD EPYC), summing to 1.9 min.", "r²SCAN single point, 3 runs (18 atoms, spin-polarised, light settings): from 11 s (5×5×5 k-mesh) to 27 s (162 k-points) on 16 vCPUs (AMD EPYC), summing to 53 s.", "r²SCAN relaxation (9 atoms, 250 k-points, 5 steps): 9 s on 16 vCPUs (AMD EPYC).", "r²SCAN single point with band energies (9 atoms, 250 k-points, bands at 108 k-points): 10 s on 16 vCPUs (AMD EPYC).", "Together these used 28 vCPU-minutes."]}}